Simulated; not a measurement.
{"material": "amorphous Ge₂₉Sb₂₀Se₅₁", "nominal_atomic_percent": {"Ge": 29.0, "Sb": 20.0, "Se": 51.0}, "how_its_cells_were_made": "A learned potential (a NEP) cooled 6 melts of about 100 atoms (starting temperature 1200 K) at 0.7 K/ps, under 0.3 GPa, and another, PET-MAD, annealed them. VASP, in r²SCAN+rVV10 without spin, then relaxed each glass's atoms and volume at 0 K. The melts were cooled under a load, which was chosen to bring six trial glasses near their measured densities. So fast a quench leaves more disorder than a real glass has, and the composition may really crystallise or unmix.", "cell": "Number 1 of 6. One cell's values scatter about the glass's.", "atoms_in_the_cell": {"Ge": 29, "Sb": 20, "Se": 51}, "structure": {"method": "A learned potential's quench, last relaxed in r²SCAN+rVV10 by our DFT code.", "cubic_cell_side_angstrom": 14.25, "positions_angstrom": {"Ge": [[8.13, 10.95, 8.86], [11.26, 7.68, 13.38], [13.8, 2.31, 6.67], [1.64, 10.95, 2.29], [7.21, 6.97, 4.53], [10.5, 2.33, 7.06], [13.52, 1.62, 2.61], [4.67, 10.86, 9.77], [12.71, 12.49, 2.56], [2.68, 7.85, 9.85], [7.9, 6.27, 1.02], [0.13, 4.69, 3.22], [6.93, 1.05, 1.18], [5.72, 9.72, 2.93], [11.48, 7.22, 5.76], [1.67, 1.52, 9.8], [12.9, 1.82, 11.36], [9.29, 5.02, 13.61], [6.51, 3.36, 0.46], [13.17, 6.07, 13.91], [0.17, 8.08, 7.3], [8.39, 12.08, 0.24], [11.78, 11.48, 13.05], [5.48, 6.61, 0.36], [1.51, 6.28, 13.4], [10.2, 2.79, 9.58], [9.17, 13.1, 3.42], [7.59, 13.76, 6.92], [4.94, 1.92, 8.15]], "Sb": [[1.18, 9.75, 11.15], [9.49, 8.43, 1.14], [11.19, 6.68, 3.0], [5.1, 9.21, 0.38], [4.05, 3.01, 13.6], [0.43, 12.04, 5.61], [5.66, 12.06, 6.14], [3.21, 3.36, 5.44], [9.19, 1.29, 11.75], [11.65, 3.84, 3.28], [11.48, 1.25, 13.53], [12.77, 13.66, 10.1], [4.34, 12.53, 0.69], [7.74, 4.1, 6.94], [3.24, 5.16, 1.03], [11.57, 3.93, 0.33], [11.53, 9.93, 8.4], [3.85, 9.04, 4.75], [4.76, 4.65, 11.33], [5.41, 0.68, 3.41]], "Se": [[8.25, 0.66, 4.95], [2.52, 8.63, 2.58], [3.67, 0.96, 6.42], [6.68, 11.82, 10.52], [0.94, 2.1, 11.97], [13.7, 10.54, 3.69], [7.54, 9.73, 13.69], [4.01, 1.39, 10.25], [0.15, 13.78, 1.61], [12.7, 7.6, 8.86], [0.79, 1.61, 4.75], [13.93, 7.43, 5.14], [2.12, 6.85, 7.76], [3.39, 0.42, 1.69], [11.52, 10.99, 1.13], [7.82, 3.43, 12.53], [0.7, 3.15, 1.33], [12.31, 0.6, 7.33], [13.71, 6.86, 1.89], [12.24, 4.08, 6.43], [12.21, 3.86, 10.38], [11.51, 13.68, 4.16], [7.17, 1.22, 8.55], [7.0, 10.06, 6.98], [1.79, 8.67, 13.47], [6.17, 12.05, 2.55], [12.21, 9.39, 12.0], [4.89, 6.61, 4.31], [0.92, 13.62, 9.15], [3.85, 12.18, 7.97], [9.91, 6.47, 11.83], [2.27, 5.7, 11.09], [9.21, 0.66, 1.66], [9.76, 12.4, 12.27], [9.48, 12.77, 8.03], [6.41, 13.65, 13.61], [2.7, 11.94, 4.38], [4.99, 3.27, 3.53], [5.03, 4.25, 7.57], [1.1, 3.25, 8.26], [8.59, 4.63, 9.31], [3.18, 11.38, 11.51], [5.97, 6.69, 12.26], [4.92, 8.53, 9.35], [13.7, 12.72, 12.47], [7.91, 9.13, 3.75], [9.34, 9.14, 9.65], [8.08, 6.68, 6.7], [10.92, 9.66, 5.93], [8.3, 5.31, 3.22], [0.61, 10.4, 7.68]]}}, "density": {"method": "The volume that VASP's r²SCAN+rVV10 gave after the learned potential's quench.", "known_error": "It was about 4% under the measured density in 32 chalcogenide glasses and films.", "g_per_cm3": 4.92}, "thermal_conductivity": {"method": "Calculated by the harmonic theory of Allen and Feldman, in r²SCAN+rVV10 without spin, by our plane-wave PAW DFT code. That relaxed the cell's atoms again at its volume, to 0.003 eV/Å, and found its force constants by perturbation theory, at 300 eV and Γ. They were interpolated to 4×4×4 wavevectors, with the long-ranged forces of the Born charges. A mode's diffusivity sums its couplings to the others by the heat flux, and we gave that sum's delta function a Gaussian's standard deviation of 0.38 meV, which is four spacings of the lower half of the modes. The modes have Bose–Einstein statistics, and the structure is frozen at every temperature. Anharmonicity, the long free paths of sound waves, any electrons' heat and a film's interfaces are left out.", "known_error": "It usually reads low, and it failed its check on changes. For about 35 chalcogenide glasses and films at room temperature, it gave a median of about 0.75 of the measured value, and 0.6 to 1.15 for eight in ten. Most bulk selenides read about 0.7, as did Ge₂Sb₂Te₅, the best-measured film, while one laboratory's films and two Te-rich glasses mostly read high. It followed the changes among bulk Ge–Ga–Se glasses, but among like tellurides it did worse than assuming none. Other temperatures are unchecked, and many such glasses soften or crystallise below 600 K.", "at_300_k_w_per_m_k": 0.164, "along_x_y_and_z_at_300_k_w_per_m_k": [0.197, 0.145, 0.15], "by_temperature_w_per_m_k": {"100 K": 0.149, "150 K": 0.158, "200 K": 0.161, "250 K": 0.163, "300 K": 0.164, "400 K": 0.165, "500 K": 0.165, "600 K": 0.166}, "notes_on_the_results": {"cautions": ["It had an imaginary mode of 11.2 cm⁻¹ at Γ, and was pushed along that and relaxed again."]}}, "dielectric_response": {"method": "Perturbation theory in r²SCAN+rVV10 by our DFT code, on one shifted k-point, with the ions' part from the harmonic modes at Γ. One soft mode can dominate that part in a cell.", "known_error": "These weren't checked against measurements, and defect levels in a quenched cell's gap can inflate them. In 99 chalcogenide cells the electronic constant was a median 6% above that of a method in VASP, and the static one 9%. In this cell, the program warned that the k-points may be too few for this response.", "electronic_dielectric_constant": 11.0, "static_dielectric_constant": 24.8, "mean_born_charges_e": {"Ge": 1.94, "Sb": 1.81, "Se": -1.81}}, "run_times": ["r²SCAN+rVV10 relaxation, perturbation theory with a field and Allen–Feldman sums in our DFT code (100 atoms): 1,890 s on 16 vCPUs (AMD EPYC)."]}